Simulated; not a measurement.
{"formula": "Ti4Ta2Al3C3", "space_group": "C2/c", "property": "orbital make-up of the electronic states", "method": {"name": "r²SCAN, with Löwdin's projections of the states", "program": "our DFT code", "known_error": "In our tests on 61 crystals, our DFT code and VASP agreed within 0.05 eV on a centre and 1 point on a share nine times in ten, but another choice of orbitals often changes a share by 10 to 60% of itself, and typically moves a centre by 0.1 eV, or by 0.3 for an early metal's d and 0.7 for a metal's p."}, "notes": ["Our DFT code projects the states on free atoms' orbitals, made orthogonal by Löwdin's method, and our own script averages over energy, so counts and shares are approximate.", "A shell's centre is the mean energy of the middle 80% of its filled states, over all its element's atoms, and its marks are the means around their 10% and 90% points. Its count includes its share of the bonds, so a formally empty shell has one too.", "Energies are from the Fermi level, and states are counted down to −17 eV. A shell may have gaps between its marks, so its centre is a mean and needn't be a level. Weight in a distant band can pull a mark far out, and the centre too.", "Densities of states are of both spins, and are converged to about 5%, except beside narrow peaks and in dips. Those at the Fermi level are averaged over about 0.1 eV, so beside a steep edge they take in its tail.", "The rest of the states lies in shells that aren't named, such as most elements' outer s, or in no orbital, as between the atoms. Most metals' empty p shells aren't projected on, so their neighbours' counts and shares take in part of that weight.", "These states are calculated without spin–orbit coupling, which would split Ta 5d."], "structure": {"cell": {"a": 9.193, "b": 5.306, "c": 14.066, "beta": 102.59}, "sites": [["Ti", "8f", 0.1119, 0.0813, 0.0858], ["Ti", "8f", 0.2205, 0.0844, 0.4142], ["Ta", "8f", 0.0553, 0.4157, 0.9126], ["Al", "4e", 0, 0.9232, 0.25], ["Al", "8f", 0.1696, 0.4138, 0.2496], ["C", "4c", 0.25, 0.25, 0], ["C", "8f", 0.0835, 0.2493, 0.5]], "relaxed_in": "r²SCAN", "starting_structure": "a calculated one from the Open Quantum Materials Database"}, "values": {"filled_shells": {"Ti 3d": {"electrons_per_atom": 2.8, "centre_eV": -2.34, "lower_mark_eV": -6.4, "upper_mark_eV": -0.4}, "Ta 5d": {"electrons_per_atom": 3.9, "centre_eV": -3.11, "lower_mark_eV": null, "upper_mark_eV": -0.8}, "Al 3p": {"electrons_per_atom": 2.3, "centre_eV": -2.79, "lower_mark_eV": -6.6, "upper_mark_eV": -1.0}, "C 2p": {"electrons_per_atom": 3.3, "centre_eV": -4.0, "lower_mark_eV": -5.6, "upper_mark_eV": -2.5}}, "states_at_the_fermi_level_per_eV_per_atom": 0.35, "mean_states_per_eV_per_atom_in_ranges_from_the_fermi_level": {"−1.5 to 0 eV": 0.52, "−0.3 to 0 eV": 0.4, "0 to 0.3 eV": 0.34, "0 to 1.5 eV": 0.41}, "shares_at_the_fermi_level_percent": {"Ti 3d": 59, "Ta 5d": 24, "Al 3p": 8, "C 2p": 2, "the rest": 7}, "states_at_the_fermi_level_per_eV_per_atom_of_its_element": {"Ti 3d": 0.61, "Ta 5d": 0.5, "Al 3p": 0.11, "C 2p": 0.03}}, "ground_state": {"method": "r²SCAN", "program": "our DFT code", "energy_above_hull_meV_per_atom": 0, "magnetic_order": "none"}, "notes_on_the_results": {"notes": ["Part of Ta 5d lies far down, among the s bands, which pull its lower mark down to −7.8 eV, so that isn't given as a value.", "Within 1.5 eV of the Fermi level the density of states, per eV and atom and averaged over about 0.1 eV, is highest (0.91) at −1.30 eV. It stays above half of that from −2.18 to −0.83 eV, which reaches beyond those 1.5 eV. Within 1.5 eV of the Fermi level it is lowest (0.29) at −0.50 eV."]}, "run_times": {"this_property": ["Our DFT code, r²SCAN single point with density of states (24 atoms, 8×8×8 k-mesh, 15×15×15 k-mesh for the density of states): 4.7 min on 16 vCPUs (AMD EPYC)."]}}